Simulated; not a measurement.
{"subject": "Diffusion of one Hf adatom on bare anatase TiO₂(101)", "series": ["Adatoms on bare anatase TiO₂(101), in which the adatom changes", "Hf adatoms on bare faces of compounds and semiconductors, in which the substrate changes"], "substrate": "The cell has Ti₄₈O₉₆ and one adatom, in 11.33 × 10.25 Å at 90°, and is 28.3 Å high. The slab was cut from the bulk crystal, with 4 corrugated layers, of which the lowest is held. Its back is bare. Its lattice constants are r²SCAN+rVV10's. The clean slab was relaxed in each semilocal method, also from one random shake, which found nothing lower by over 0.02 eV.", "method": {"r²SCAN+rVV10": "Plane-wave PAW in the DFT code, with a cutoff of 570 eV (the middle of a smooth one), 2 × 2 k-points shifted off Γ, Gaussian smearing of 0.01 eV extrapolated to zero, and a dipole correction. Spin is collinear, with a free moment. Each site and saddle is converged to 0.03 eV/Å on DFT's own forces, and each saddle's DFT curvature along its path is negative or nearly zero, unless a doubt says otherwise. Forces had an SCF tolerance of 1e-6 eV an atom, which is looser than the default. Each energy had the default, and the program's search for lower electronic states.", "rev-vdW-DF2": "Converged in the same way in the same cell, with a cutoff of 510 eV. Its points began at r²SCAN+rVV10's, and it had no search of its own for other sites or paths.", "PBEsol": "Converged in the same way in the same cell, with a cutoff of 510 eV. Its points began at r²SCAN+rVV10's, and it had no search of its own for other sites or paths.", "HSE06+D3(BJ)": "Single points on r²SCAN+rVV10's structures, at 510 eV, with the search for lower electronic states. D3 has its published weights, under which its coefficients can jump along a path, so the barriers are HSE06's without it. Only each route's highest saddle was repeated.", "search": "The learned potential PET-MAD-S v1.6.0 and then PET-OMat-S v1.0.0, corrected to this case's 272 r²SCAN+rVV10 points, proposed the structures. From 14 unlike places it found 7 sites and traced 14 paths between sites. Exchange with the surface's atoms isn't covered. Every energy here is DFT's, but which sites a saddle joins, and the stability of each point in other directions, rest on that corrected potential. Its last rounds also let routes stop at minima beneath the surface that lie above the lowest site, and those then count among its sites.", "left_out": "The energies have no zero-point or thermal part, and no spin–orbit coupling. The cell is neutral, and the surface has no defects but those named."}, "known_errors": ["Against 87 measured barriers on flat faces, mostly of metals, r²SCAN+rVV10's median error is 26% (0.08 eV), more often too high than too low, which misses our mark of 20%. Between cases that share an adatom or a substrate and differ by over 0.1 eV, it has the right order in 169 of 186 pairs, with a mean error of 47% of the mean difference. The measurements have errors too, and those of different laboratories sometimes differ severalfold. Only 9 of them aren't on metals (Ge(001), Si(001), TiO2(110), graphene), and there the median error is 31% (0.09 eV), or 26% in PBEsol.", "Against 26 measured adsorption energies of metal atoms, nearly all on metals, r²SCAN+rVV10's median error is 26% (0.53 eV; always guessing the measured median gives 15%), and it binds too strongly in 21. That misses our mark of 10%.", "A harder search from other starts, begun on another potential, was made for 19 random cases of this sort (4 slower ones, on the less symmetric faces above all, had not ended, and may do worse). It changed 1 of 18 barriers by over 0.03 eV (+0.12 eV), and 3 more had a value in only one of the searches. Rearranged structures are only met by chance, and it met one over 0.1 eV below the usual search's lowest in 4 of those cases. In one its lowest site was 0.1 eV (3%) lower.", "Thicker or wider slabs of this sort weren't tried with an adatom."], "meanings": "An adsorption energy is from the clean slab and the free atom, and is negative where the atom binds. A barrier for hopping is the highest saddle on the lowest route that was found from the adatom's lowest site to a copy of it, less that site's energy. A structure counts as rearranged, and not as a site, if an atom of the slab has left its place, or if the adatom lies over 2 Å below where it would touch the slab from above (by covalent radii).", "doubts": ["Some of these results are doubtful; see the notes after them."], "energies_eV": {"adsorption energy": {"r²SCAN+rVV10": -6.796, "rev-vdW-DF2": -6.671, "PBEsol": -7.221, "HSE06+D3(BJ)": -5.866}, "adsorption energy in the rearranged structure": {"r²SCAN+rVV10": -8.493}}, "not_found": ["r²SCAN+rVV10 has no barrier for hopping in the easiest direction, as it didn't converge on a saddle at the top of the path.", "The barrier for hopping in any other direction isn't given in r²SCAN+rVV10, rev-vdW-DF2, PBEsol and HSE06, as r²SCAN+rVV10's lowest route runs beneath the surface, and none on the surface was kept to compare it with. That route's top lies 4.12, 3.90, 4.24 and 3.38 eV above the site."], "agreement_between_methods": ["The adsorption energy spans 1.355 eV among these 4 methods, or 20% of their mean size.", "They agree on the sign of each energy that more than one of them gives."], "sites_and_saddles_in_r²SCAN+rVV10": {"lowest site": {"nearest_neighbours_A": "2 O at 2.00, 2 O at 2.03, 2 Ti at 3.00, 2 Ti at 3.18", "height_over_the_clean_slab's_outermost_atom_A": 0.57, "most_displaced_atom_of_the_slab": "O, by 0.53 Å", "adatom's_Bader_charge_e": 1.99, "adatom's_Hirshfeld_moment_muB": 0.82, "cell's_moment_muB": 2.0, "highest_filled_and_lowest_empty_level_at_the_sampled_k_points_from_the_vacuum_eV": {"r²SCAN+rVV10": [-4.24, -4.11], "HSE06+D3(BJ)": [-4.21, -3.93]}, "atoms_around_the_adatom_A": "Hf 0.00 0.00 0.00; O 1.95 -0.06 -0.46; O -1.95 -0.06 -0.46; O 0.00 -1.84 -0.85; O 0.00 1.39 -1.48; Ti 2.01 -1.66 -1.49; Ti -2.01 -1.66 -1.49; Ti 1.99 1.25 -2.15; Ti -1.99 1.25 -2.15; O 1.89 -0.65 -2.93; O -1.89 -0.65 -2.93; O 1.89 3.00 -1.29; O -1.89 3.00 -1.29; Ti 0.00 3.53 -1.38"}, "saddle of the hop in another direction, whose barrier isn't given": {"energy_over_the_lowest_site_eV": 4.116, "nearest_neighbours_A": "1 O at 1.87, 1 Ti at 2.82", "height_over_the_clean_slab's_outermost_atom_A": 1.4, "most_displaced_atom_of_the_slab": "O, by 0.36 Å", "adatom's_Bader_charge_e": 1.02, "adatom's_Hirshfeld_moment_muB": 0.77, "cell's_moment_muB": 2.0, "highest_filled_and_lowest_empty_level_at_the_sampled_k_points_from_the_vacuum_eV": {"r²SCAN+rVV10": [-3.78, -3.68], "HSE06+D3(BJ)": [-3.52, -3.27]}, "adatom's_rough_share_of_the_motion_along_the_path": 0.89, "atoms_around_the_adatom_A": "Hf 0.00 0.00 0.00; O -0.70 0.21 -1.72; Ti 1.57 0.74 -2.22; O 1.32 2.35 -1.34; O -0.58 -2.74 -1.39; O 1.28 -1.12 -2.77; Ti -0.59 -1.66 -2.95; Ti -2.59 0.78 -2.27; O -2.51 2.36 -1.39; O 3.31 0.23 -2.04; O -2.43 -1.17 -2.84"}, "other site 1": {"energy_over_the_lowest_site_eV": 2.283, "nearest_neighbours_A": "1 O at 1.95, 1 O at 1.99, 2 O at 2.18, 1 Ti at 2.46", "height_over_the_clean_slab's_outermost_atom_A": 0.6, "most_displaced_atom_of_the_slab": "O, by 0.63 Å", "adatom's_Bader_charge_e": 1.96, "adatom's_Hirshfeld_moment_muB": 0.32, "highest_filled_and_lowest_empty_level_at_the_sampled_k_points_from_the_vacuum_eV": {"r²SCAN+rVV10": [-3.91, -3.74]}, "atoms_around_the_adatom_A": "Hf 0.00 0.00 0.00; O 0.00 -1.90 -0.41; O 0.00 1.84 -0.75; O -1.65 0.00 -1.42; O 1.65 0.00 -1.42; Ti 0.00 -0.68 -2.37; Ti -1.93 2.07 -1.40; Ti 1.93 2.07 -1.40; Ti 0.00 -3.40 -1.50; O 0.00 -2.43 -3.03; O 0.00 0.02 -4.07; O -3.76 -1.61 -0.52; O 3.76 -1.61 -0.52"}, "rearranged structure": {"energy_over_the_lowest_site_eV": -1.697, "place": "beneath the surface", "nearest_neighbours_A": "1 O at 1.91, 1 O at 1.98, 2 O at 2.04, 1 O at 2.20, 1 Ti at 2.99, 1 Ti at 3.16", "height_over_the_clean_slab's_outermost_atom_A": -0.42, "most_displaced_atom_of_the_slab": "Ti, by 2.59 Å, with its neighbours 1 O at 1.89, 2 O at 1.91, 1 O at 1.95, 1 O at 1.99, 2 Ti at 2.84, 1 Hf at 2.99, 1 O at 3.00, 2 Ti at 3.01, 1 Ti at 3.03 Å", "adatom's_Bader_charge_e": 2.64, "adatom's_Hirshfeld_moment_muB": 0.0, "highest_filled_and_lowest_empty_level_at_the_sampled_k_points_from_the_vacuum_eV": {"r²SCAN+rVV10": [-4.29, -4.15]}, "atoms_around_the_adatom_A": "Hf 0.00 0.00 0.00; O 0.00 1.86 0.45; O 0.00 0.47 -1.93; O -1.96 -0.59 0.09; O 1.95 -0.59 0.09; O 0.00 -2.01 -0.89; Ti 0.00 -1.24 -2.72; Ti 0.00 3.00 -0.98; Ti 2.01 -2.41 -0.81; Ti -2.01 -2.41 -0.81; Ti 3.81 0.02 -0.34; Ti -3.81 0.02 -0.34; O -1.91 3.19 -0.97; O 1.91 3.19 -0.97; O 1.79 -1.87 -2.94; O -1.79 -1.87 -2.94; O -1.97 -3.58 0.56; O 1.98 -3.58 0.56; O -3.79 1.62 0.49; O 3.79 1.62 0.49"}}, "clean_surface": {"band_edges_on_a_Γ_centred_2x2_mesh_from_the_vacuum_eV": {"r²SCAN+rVV10": [-7.74, -4.99], "HSE06+D3(BJ)": [-8.47, -4.58]}, "the_same_at_the_k_points_of_the_adatom's_runs,_which_can_miss_the_edges": {"r²SCAN+rVV10": [-7.77, -4.86], "HSE06+D3(BJ)": [-8.5, -4.44]}}, "free_atom": {"moment_muB": {"r²SCAN+rVV10": 2.0, "rev-vdW-DF2": 2.0, "PBEsol": 2.0, "HSE06+D3(BJ)": 2.0}}, "notes_on_the_results": {"doubts": ["The search met a structure in which the atom has gone beneath the surface, or displaced or reacted with its atoms, and which is 1.70 eV lower in r²SCAN+rVV10. So any barriers are those of a metastable adatom, and the barrier to that structure, which wasn't calculated, may be lower.", "In r²SCAN+rVV10 a path between sites that is lower than the hop leads down into a rearranged structure, on the corrected potential. It wasn't counted as a hop, so the atom may well sink or react before it hops, and no rates are given.", "For the lowest site and saddle of the hop in another direction, the program warned in HSE06+D3(BJ) that the gap may close between the k-points.", "In rev-vdW-DF2, PBEsol and HSE06+D3(BJ) the spin differs between a site and its saddle. The barrier assumes that it changes freely, and a crossing of the two states elsewhere on the path could lie higher."]}, "run_times": ["r²SCAN+rVV10 relaxation of a clean slab (144 atoms): 575 s on 16 vCPUs (Intel Xeon).", "search for sites and paths on the learned potential PET-MAD-S v1.6.0 (145 atoms): 2,504 s on 16 vCPUs (AMD EPYC).", "r²SCAN+rVV10 single points that steer the search in the DFT code, 19 runs (145 atoms): 574 to 2,789 s each on 16 vCPUs (AMD EPYC, AMD EPYC 9755, Intel Xeon, Intel Xeon 6975P-C).", "search for sites and paths on the learned potential PET-OMat-S v1.0.0, corrected to the DFT points so far, 15 runs (145 atoms): 1,352 to 21,951 s each on 16 vCPUs (AMD EPYC, Intel Xeon).", "r²SCAN+rVV10 points that settle a minimum, and its search for lower states, in the DFT code, 4 runs (145 atoms): 1,715 to 2,350 s each on 16 vCPUs (AMD EPYC, Intel Xeon).", "r²SCAN+rVV10 points that settle a saddle, and its search for lower states, in the DFT code, 7 runs (145 atoms): 1,641 to 4,594 s each on 16 vCPUs (AMD EPYC, Intel Xeon).", "r²SCAN+rVV10 single points that steer the search in the DFT code, 11 runs (145 atoms): 20 to 44 s each on one H100.", "r²SCAN+rVV10 points that settle a saddle, and its search for lower states, in the DFT code, 21 runs (145 atoms): 83 to 415 s each on one H100.", "r²SCAN+rVV10 points that settle a minimum, and its search for lower states, in the DFT code (145 atoms): 90 s on one H100.", "r²SCAN+rVV10 single point of a clean slab, with the search for lower states, in the DFT code (144 atoms): 631 s on 16 vCPUs (Intel Xeon).", "r²SCAN+rVV10 states of a free atom in the DFT code (1 atoms): 61 s on 8 vCPUs (AMD EPYC).", "r²SCAN+rVV10 single point of a clean slab, for its band edges, in the DFT code (144 atoms): 10 s on one H200.", "r²SCAN+rVV10 single points for the adatom's vibrations in the DFT code, 2 runs (145 atoms): 44 to 45 s each on one H100.", "rev-vdW-DF2 relaxation of a clean slab, 2 runs (144 atoms): 95 to 493 s each on 16 vCPUs (AMD EPYC 9755, Intel Xeon).", "rev-vdW-DF2 single point of a clean slab, with the search for lower states, in the DFT code (144 atoms): 409 s on 16 vCPUs (Intel Xeon).", "rev-vdW-DF2 states of a free atom in the DFT code (1 atoms): 42 s on 8 vCPUs (AMD EPYC).", "rev-vdW-DF2 points that settle a minimum, and its search for lower states, in the DFT code (145 atoms): 62 s on one H100.", "rev-vdW-DF2 points that settle a saddle, and its search for lower states, in the DFT code (145 atoms): 55 s on one H100.", "PBEsol relaxation of a clean slab, 2 runs (144 atoms): 51 to 389 s each on 16 vCPUs (AMD EPYC 9755).", "PBEsol single point of a clean slab, with the search for lower states, in the DFT code (144 atoms): 182 s on 16 vCPUs (Intel Xeon 6975P-C).", "PBEsol states of a free atom in the DFT code (1 atoms): 37 s on 8 vCPUs (AMD EPYC).", "PBEsol points that settle a minimum, and its search for lower states, in the DFT code (145 atoms): 53 s on one H100.", "PBEsol points that settle a saddle, and its search for lower states, in the DFT code (145 atoms): 60 s on one H100.", "HSE06+D3(BJ) single point of a clean slab, with the search for lower states, in the DFT code (144 atoms): 79 s on one H100.", "HSE06+D3(BJ) states of a free atom in the DFT code (1 atoms): 104 s on 8 vCPUs (AMD EPYC).", "HSE06+D3(BJ) single point of a clean slab, for its band edges, in the DFT code (144 atoms): 15 s on one H100.", "HSE06+D3(BJ) single points, with the search for lower states, in the DFT code (145 atoms): 421 s on one H100."]}